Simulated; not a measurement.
{"formula": "SrRh6GeSb3", "space_group": "P-6m2", "property": "relaxed structure and formation energy", "method": {"name": "r²SCAN", "program": "dft", "known_error": "On compounds other than oxides and halides in our tests, it missed measured formation enthalpies by 0.06 eV per atom and volumes by 1.6% on average. Its competing phases and elements may have used any of our builds. Put on one zero, their energies agreed within 0.13 meV per atom in nine of ten, but about one magnetic run in fifty ended in another state."}, "notes": ["A learned potential took the relaxation's first steps, and DFT finished it. No distortion of lower symmetry was looked for, except any that an order of spins or orbitals brings, so the crystal may be unstable against one.", "The values with spin–orbit coupling rest on a further run, with no atom moved. All the others leave it out.", "The hull is built from a list of measured and predicted phases of these elements, in the same method. Most of those were relaxed by a learned potential and then loosely by DFT, which in a few left the potential's cell as it was.", "In our tests the cohesive energies of 22 transition metals missed by 0.4 eV per atom on average, and a compound carries its elements' errors in proportion.", "The states at the Fermi level are averaged over about 0.1 eV.", "A label such as Rh1 counts that element's sites, in the structure's order.", "The formation energy is relative to fcc Sr (ferromagnetic in r²SCAN, unlike the real metal; the moments lower that metal by about 8 meV per Sr atom), fcc Rh, diamond Ge and rhombohedral Sb.", "Our list of phases has no other structure of this formula, so none was compared."], "values": {"formation_energy_eV_per_atom": -0.621, "energy_above_hull_meV_per_atom": 1, "cohesive_energy_eV_per_atom": 4.8, "band_gap_eV": 0.0, "states_at_fermi_level_per_eV_per_atom": 0.44, "unenhanced_sommerfeld_coefficient_mJ_per_K2_per_mol_of_atoms": 1.03, "density_g_per_cm3": 9.76, "volume_Å3_per_atom": 17.68, "magnetic_order": "none", "formation_energy_with_spin_orbit_eV_per_atom": -0.615, "band_gap_with_spin_orbit_eV": 0.0, "states_at_fermi_level_with_spin_orbit_per_eV_per_atom": 0.44, "dimensions_of_bonding": 3, "is_polar": false, "nearest_neighbours_Å": {"Rh–Ge": 2.55, "Rh–Sb": 2.61, "Sr–Sb": 3.19}, "neighbours": {"Sr": "6 Sb at 3.19 Å and 6 Rh at 3.37 Å", "Rh1": "1 Ge at 2.55 Å, 4 Sb at 2.69 Å and 6 Rh (4 at 2.99 and 2 at 3.09 Å)", "Rh2": "2 Ge at 2.57 Å, 2 Sb at 2.61 Å, 6 Rh (2 at 2.81 and 4 at 2.99 Å) and 2 Sr at 3.37 Å", "Ge": "9 Rh (3 at 2.55 and 6 at 2.57 Å) [tricapped trigonal prism]", "Sb": "6 Rh (2 at 2.61 and 4 at 2.69 Å), 2 Sr at 3.19 Å and 2 Sb at 3.20 Å"}, "shortest_distances_of_other_pairs_Å": {"Sr–Sr": 3.98, "Ge–Ge": 3.98}, "lowest_mixture_of_other_formulas": [{"formula": "SrRh6Sb4", "space_group": "P-6m2", "share_of_atoms": 0.75, "formation_energy_eV_per_atom": -0.602, "structure_is_by_analogy": true}, {"formula": "SrRh6Ge4", "space_group": "P-6m2", "share_of_atoms": 0.25, "formation_energy_eV_per_atom": -0.68, "structure_is_from": "OQMD"}], "energy_above_that_mixture_meV_per_atom": 1}, "structure": {"cell": {"a": 7.509, "c": 3.982}, "sites": [["Sr", "1a", 0, 0, 0], ["Rh", "3j", 0.5294, 0.4706, 0], ["Rh", "3k", 0.2088, 0.7912, 0.5], ["Ge", "1c", "1/3", "2/3", 0], ["Sb", "3k", 0.8085, 0.1915, 0.5]], "relaxed_in": "r²SCAN", "before_relaxation": {"source": "a calculated one from the Open Quantum Materials Database", "space_group": "P-6m2", "cell": {"a": 7.567, "c": 4.014}, "sites": [["Sr", "1a", 0, 0, 0], ["Rh", "3j", 0.5302, 0.4698, 0], ["Rh", "3k", 0.2081, 0.7919, 0.5], ["Ge", "1c", "1/3", "2/3", 0], ["Sb", "3k", 0.8085, 0.1915, 0.5]]}}, "notes_on_the_results": {"notes": ["The relaxed crystal is itself among the listed phases, one from OQMD.", "No lower state came from starting with parallel spins."]}, "run_times": {"relaxation_and_ground_state": ["The learned potential PET-MAD, first guess at the structure, which DFT may not use (11 atoms): 10 s on 4 vCPUs (AMD EPYC).", "r²SCAN single point, 5 runs (11 atoms): from 13 s (225 k-points, light settings) to 29 s (637 k-points) on 4 vCPUs (AMD EPYC), summing to 1.8 min.", "r²SCAN relaxation (11 atoms, 250 k-points, 5 steps): 12 s on 16 vCPUs (AMD EPYC).", "r²SCAN single point with band energies (11 atoms, 270 k-points, bands at 128 k-points): 17 s on 16 vCPUs (AMD EPYC).", "r²SCAN single point with density of states (11 atoms, 128 k-points, 1,024-point k-mesh for the density of states): 32 s on 4 vCPUs (AMD EPYC).", "r²SCAN+SOC single point with density of states (11 atoms, 128 k-points, 1,024-point k-mesh for the density of states): 40 s on 16 vCPUs (Intel Xeon).", "Together these used 28 vCPU-minutes."]}}